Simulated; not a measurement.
{"formula": "TaVO5", "space_group": "P4/n", "property": "Seebeck coefficient against doping and temperature", "of": {"carriers": "holes"}, "method": {"name": "Boltzmann equation at a constant relaxation time, on HSE06's bands with spin–orbit coupling, as our own script fitted them to its levels and r²SCAN's", "program": "The DFT code and BoltzTraP2 26.3.1", "known_error": "In our only tests with gaps over 1 eV in r²SCAN, on three oxides and TiCoSb, whose gaps reach 2.2 eV, it fell short of all 14 measured coefficients, typically by a third."}, "notes": ["BoltzTraP2 interpolated the bands from 246 k-points that symmetry leaves distinct, and misses further points near the edges by about 1 meV.", "Each mass is that of one parabolic band with as many holes and the same conductivity or Seebeck coefficient.", "The values without an axis are for grains of all orientations side by side.", "While one sign of carrier conducts, the coefficient depends on how the relaxation time changes with energy, and not on its length. The second set of values has scattering in proportion to the density of states, which in doped crystals missed measurements by more, nearly always falling short, and sometimes had the wrong sign.", "Doping only moves the Fermi level in the static crystal's bands, which is crude at 10²¹ per cm³. Phonon drag and polarons are left out, and whether the crystal can be so doped or so heated isn't calculated.", "The remaining notes are on the crystal's structure and ground state.", "In our tests on thirteen oxides of pentavalent V, the gap in r²SCAN was from 13% narrower than the measured one to 30% wider, and more often wider."], "caution": "Some of these results are doubtful; see the notes after them.", "values": {"net_doping_per_cm3": [1e+18, 1e+19, 1e+20, 1e+21], "seebeck_coefficient_microvolt_per_K": {"300 K": [737, 539, 340, 145], "600 K": [799, 601, 402, 205], "900 K": [835, 637, 439, 241]}, "seebeck_coefficient_with_scattering_by_density_of_states_microvolt_per_K": {"300 K": [723, 525, 328, 137], "600 K": [784, 586, 388, 190], "900 K": [817, 618, 420, 222]}, "seebeck_coefficient_by_axis_microvolt_per_K": {"a": {"300 K": [734, 536, 338, 143], "600 K": [797, 598, 400, 204], "900 K": [835, 637, 438, 241]}, "c": {"300 K": [742, 544, 346, 149], "600 K": [803, 604, 406, 208], "900 K": [836, 638, 439, 241]}}, "conductivity_over_relaxation_time_1e18_per_ohm_m_s": {"300 K": [0.015, 0.15, 1.5, 15], "600 K": [0.015, 0.15, 1.5, 14], "900 K": [0.014, 0.14, 1.4, 14]}, "conductivity_over_relaxation_time_by_axis_1e18_per_ohm_m_s": {"a": {"300 K": [0.015, 0.15, 1.5, 15], "600 K": [0.014, 0.14, 1.4, 14], "900 K": [0.013, 0.13, 1.3, 13]}, "c": {"300 K": [0.015, 0.15, 1.5, 16], "600 K": [0.015, 0.15, 1.5, 15], "900 K": [0.015, 0.15, 1.5, 14]}}, "fermi_level_below_the_valence_band_top_eV": {"300 K": [-0.16, -0.1, -0.04, 0.03], "600 K": [-0.37, -0.25, -0.13, 0.0], "900 K": [-0.59, -0.42, -0.24, -0.04]}, "conductivity_mass_in_electron_masses": {"300 K": [1.8, 1.8, 1.8, 1.9], "600 K": [1.9, 1.9, 1.9, 2.0], "900 K": [2.0, 2.0, 2.0, 2.1]}, "seebeck_mass_in_electron_masses": {"300 K": [6.6, 6.6, 6.5, 5.8], "600 K": [5.3, 5.3, 5.3, 5.0], "900 K": [4.7, 4.7, 4.7, 4.5]}, "highest_power_factor_over_relaxation_time_1e10_W_per_m_K2_s": {"300 K": 32, "600 K": 61, "900 K": 79}, "doping_at_that_power_factor_per_cm3": {"300 K": 8e+20, "600 K": 1e+21, "900 K": 1e+21}, "seebeck_coefficient_at_that_power_factor_microvolt_per_K": {"300 K": 167, "600 K": 205, "900 K": 241}, "gap_of_these_bands_eV": 3.32}, "structure": {"origin_choice": 2, "cell": {"a": 6.749, "c": 3.989}, "sites": [["Ta", "2c", 0.25, 0.25, 0.2886], ["V", "2a", 0.25, 0.75, 0], ["O", "2c", 0.25, 0.25, 0.7442], ["O", "8g", 0.0417, 0.719, 0.7636]], "relaxed_in": "r²SCAN", "starting_structure": "a calculated one from the Open Quantum Materials Database"}, "ground_state": {"method": "r²SCAN", "program": "dft", "energy_above_hull_meV_per_atom": 26, "magnetic_order": "none"}, "notes_on_the_results": {"notes": ["The bands are r²SCAN's, corrected by a fit to HSE06's own levels at 39 k-points. Near the edges the fit misses a point that is left out of it by about 2 meV, on average.", "The bands have a gap of 3.32 eV, against a gap of 2.30 eV in r²SCAN with spin–orbit coupling.", "Within 0.3 eV of their top, the valence bands have maxima at Z (one valley), at R (2 valleys), at Z (one valley, 0.02 eV lower), at Z (one valley, 0.05 eV lower) and further off at other points. Valleys with a barrier of under 15 meV between them count as one.", "The highest power factor is sought among the dopings of 10¹⁷ to 10²¹ per cm³ that give the coefficient the carriers' own sign, and leave the Fermi level within 0.5 eV of the gap. At 600 and 900 K it is still rising at one of those limits.", "The remaining notes are on the crystal's structure and ground state.", "The crystal lies 26 meV per atom above another structure of this formula, a measured one (COD 1001386) in space group Pnma."]}, "run_times": {"this_property": ["r²SCAN+SOC single point with band energies, 7 runs (14 atoms, 48 k-points): from 9 s (bands at 9 k-points) to 46 s (bands at 72 k-points) on 16 vCPUs (Intel Xeon), summing to 2.8 min.", "Gaussian-process model of a hybrid's correction to the bands, 3 runs: 1 to 2 s each on 4 vCPUs (AMD EPYC), summing to 4 s.", "HSE06+SOC single point with band energies, 3 runs (14 atoms, 45 k-points, light settings): from 1.8 min (bands at 9 k-points) to 2.2 min (bands at 12 k-points) on 16 vCPUs (Intel Xeon), summing to 6.0 min.", "BoltzTraP2, band interpolation and Boltzmann transport (14 atoms, 12 bands, 246 irreducible k-points): 5 s on 4 vCPUs (AMD EPYC).", "BoltzTraP2, band interpolation and search for valleys (14 atoms, 12 bands, 246 irreducible k-points): 3 s on 4 vCPUs (AMD EPYC).", "Together these used 2.3 vCPU-hours."]}}